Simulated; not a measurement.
{"formula": "Tl2OsBr6", "space_group": "I4/mmm", "property": "relaxed structure and formation energy", "method": {"name": "r²SCAN+rVV10", "program": "our DFT code"}, "notes": ["A learned potential took the relaxation's first steps, and DFT finished it. No distortion of lower symmetry was looked for, except any that an order of spins or orbitals brings, so the crystal may be unstable against one.", "The values with spin–orbit coupling rest on a further run, with no atom moved and the spins started along c. All the others leave it out. In our tests on six compounds, our DFT code and VASP differed by 0.01 eV per atom on average in the coupling's effect on the formation energy.", "The hull is built from a list of measured and predicted phases of these elements, in the same method. Most of those were relaxed by a learned potential and then loosely by DFT, which in a few left the potential's cell as it was.", "In our tests the cohesive energies of 22 transition metals missed by 0.4 eV per atom on average, and a compound carries its elements' errors in proportion.", "Without spin–orbit coupling, which lowers free atoms of Tl, Pb, Bi and Po, the cohesive energy is too high.", "A label such as Br1 counts that element's sites, in the structure's order.", "The formation energy is relative to hcp Tl, hcp Os and solid Br₂.", "Its gap is called direct or indirect in the zone of the magnetic cell, which is twice as large as the crystal's primitive cell and folds its bands.", "Without a U, the gap in r²SCAN+rVV10 of a compound with moments on an open d shell can be several times too narrow.", "With spin–orbit coupling a gap in r²SCAN+rVV10 is usually too narrow, so it needn't be nearer the real one than the gap without.", "The magnetic orders were compared without spin–orbit coupling, which is strong on Os, and can change which is lowest.", "r²SCAN+rVV10 can choose the wrong magnetic order, or give one to a crystal that really has none."], "caution": "Some of these results are doubtful; see the notes after them.", "values": {"formation_energy_eV_per_atom": -0.596, "energy_above_hull_meV_per_atom": 0, "cohesive_energy_eV_per_atom": 3.06, "band_gap_eV": 0.24, "gap_is_direct": false, "least_direct_gap_eV": 0.44, "density_g_per_cm3": 6.79, "volume_Å3_per_atom": 29.3, "magnetic_order": "antiferromagnetic", "kind_of_order_is_decided_in_this_method": false, "net_moment_μB_per_formula_unit": 0.0, "formation_energy_with_spin_orbit_eV_per_atom": -0.552, "band_gap_with_spin_orbit_eV": 0.0, "dimensions_of_bonding": 3, "is_polar": false, "nearest_neighbours_Å": {"Os–Br": 2.45, "Tl–Br": 3.56}, "neighbours": {"Tl": "12 Br (8 at 3.56 and 4 at 3.69 Å) [TlBr₁₂ cuboctahedron]", "Os": "6 Br (2 at 2.45 and 4 at 2.50 Å) [OsBr₆ octahedron]", "Br1": "1 Os at 2.45 Å and 4 Tl at 3.69 Å", "Br2": "1 Os at 2.50 Å and 4 Tl at 3.56 Å"}, "lowest_mixture_of_other_formulas": [{"formula": "TlOsBr6", "space_group": "C2/c", "share_of_atoms": 0.593, "formation_energy_eV_per_atom": -0.432, "structure_is_from": "Alexandria"}, {"formula": "Tl2Br3", "space_group": "C2/c", "share_of_atoms": 0.37, "formation_energy_eV_per_atom": -0.826, "structure_is_from": "the Materials Project"}, {"formula": "Os", "share_of_atoms": 0.037}], "energy_above_that_mixture_meV_per_atom": -34}, "structure": {"cell": {"a": 7.388, "c": 9.66}, "sites": [["Tl", "4d", 0, 0.5, 0.25], ["Os", "2a", 0, 0, 0], ["Br", "4e", 0, 0, 0.2535], ["Br", "8h", 0.239, 0.239, 0]], "relaxed_in": "r²SCAN+rVV10", "before_relaxation": {"source": "a calculated one, made by putting other elements into a structure from the Materials Project or the Crystallography Open Database and relaxing it with the learned potential PET-OMat", "space_group": "Fm-3m", "cell": {"a": 10.535}, "sites": [["Tl", "8c", 0.25, 0.25, 0.25], ["Os", "4a", 0, 0, 0], ["Br", "24e", 0.2374, 0, 0]]}}, "notes_on_the_results": {"notes": ["The crystal's relaxation began in space group Fm-3m with 9 atoms in the primitive cell, and didn't keep that symmetry.", "Through its 12 Br, Tl shares faces with 6 Tl and 4 Os, and corners with 12 Tl. Through its 6 Br, Os shares faces with 8 Tl.", "Another structure of this formula, one from OQMD in space group P4/mnc, lies 4 meV per atom below the crystal, which counts as a tie, and has nearly the same volume.", "The magnetic order is undecided, since the states that were compared may fill their orbitals differently.", "Against the structure on which the magnetic orders were first compared, the lowest one's relaxation strains the crystal by up to 4.9% and shifts atoms by up to 0.10 Å.", "With spin–orbit coupling it has no gap, as the valence and conduction bands overlap by at least 0.07 eV."], "on_the_method": {"known_error": "On compounds with a large volume per atom in our tests, it missed measured formation enthalpies by 0.06 eV per atom and volumes by 1.7% on average. Its competing phases and elements may have used any of our builds. Put on one zero, their energies agreed within 0.13 meV per atom in nine of ten, but about one magnetic run in fifty ended in another state."}}, "run_times": {"relaxation_and_ground_state": ["Our DFT code, r²SCAN+rVV10 single point, 10 runs: from 6 s (9 atoms, 4×4×4 k-mesh, light settings) to 38 s (18 atoms, 32 k-points, spin-polarised, light settings) on 4 vCPUs (Intel Xeon), summing to 3.4 min.", "Our DFT code, r²SCAN+rVV10 relaxation, 8 runs (spin-polarised): from 7 s (9 atoms, 5×5×5 k-mesh, 6 steps) to 35 s (18 atoms, 72 k-points, 6 steps) on 16 vCPUs, summing to 2.3 min.", "Our DFT code, r²SCAN+rVV10 single point with band energies, 3 runs (18 atoms, spin-polarised): from 12 s (72 k-points, bands at 43 k-points) to 31 s (72 k-points, bands at 47 k-points) on 16 vCPUs, summing to 58 s.", "Our DFT code, r²SCAN+rVV10+SOC single point with band energies (18 atoms, 36 k-points, bands at 12 k-points): 23 s on 16 vCPUs (AMD EPYC).", "Together these used 72 vCPU-minutes."]}}